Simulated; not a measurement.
{"formula": "TlNp2F8", "space_group": "C2/m", "property": "relaxed structure and formation energy", "method": {"name": "r²SCAN", "program": "dft", "known_error": "On compounds of Pa to Cm in our tests, with or without rVV10, it missed over 50 measured formation enthalpies by 0.07 to 0.08 eV per atom and 147 volumes by 2.2% on average."}, "notes": ["A learned potential took the relaxation's first steps, and DFT finished it. No distortion of lower symmetry was looked for, except any that an order of spins or orbitals brings, so the crystal may be unstable against one.", "The values with spin–orbit coupling rest on a further run, with no atom moved and the spins started along c. All the others leave it out. With Pa to Cm we haven't tested the coupling's effect on the formation energy against measurement, and it can differ much between functionals and between programs.", "The hull is built from a list of measured and predicted phases of these elements, in the same method. Most of those were relaxed by a learned potential and then loosely by DFT, which in a few left the potential's cell as it was.", "In our tests the cohesive energies of Th to Cm missed by up to 1 eV per atom.", "Without spin–orbit coupling, which lowers free atoms of Tl, Pb, Bi and Po, the cohesive energy is too high.", "The states at the Fermi level are averaged over about 0.1 eV.", "A label such as F1 counts that element's sites, in the structure's order.", "The formation energy is relative to hcp Tl, α-Np and F₂ molecules.", "Our list of phases has no other structure of this formula, so none was compared.", "A partly filled 5f shell has several states in r²SCAN, and a calculation can end in one that is up to 0.1 eV per atom above the lowest, with another gap and another ranking of the magnetic orders.", "The moments on neptunium are the spins alone, without the orbital moment, which opposes the spin and is usually as large or larger. The real moments on neptunium, and their order, may be quite different, or they may vanish.", "Neptunium has no stable isotope, so this crystal is radioactive.", "r²SCAN can give a metal moments that are too large, or that the real one lacks, and can choose the wrong order."], "caution": "Some of these results are doubtful; see the notes after them.", "values": {"formation_energy_eV_per_atom": -3.722, "energy_above_hull_meV_per_atom": 12, "cohesive_energy_eV_per_atom": 5.34, "band_gap_eV": 0.0, "states_at_fermi_level_per_eV_per_atom": 0.78, "unenhanced_sommerfeld_coefficient_mJ_per_K2_per_mol_of_atoms": 1.84, "density_g_per_cm3": 7.91, "volume_Å3_per_atom": 15.86, "magnetic_order": "ferromagnetic", "kind_of_order_is_decided_in_this_method": false, "net_moment_μB_per_formula_unit": 7.0, "formation_energy_with_spin_orbit_eV_per_atom": -3.683, "band_gap_with_spin_orbit_eV": 0.0, "states_at_fermi_level_with_spin_orbit_per_eV_per_atom": 0.81, "dimensions_of_bonding": 3, "is_polar": false, "nearest_neighbours_Å": {"Np–F": 2.32, "Tl–F": 2.9}, "neighbours": {"Tl": "12 F at 2.90 to 3.15 Å [TlF₁₂ cuboctahedron]", "Np": "8 F (4 at 2.32, 2 at 2.33 and 2 at 2.38 Å)", "F1": "2 Np at 2.32 Å (148° apart) and 1 Tl at 2.92 Å", "F2": "2 Np at 2.33 Å (113° apart) and 1 Tl at 2.90 Å", "F3": "2 Np at 2.32 and 2.38 Å (114° apart) and 2 Tl at 3.00 and 3.15 Å"}, "shortest_distances_of_other_pairs_Å": {"Np–Np": 3.89}, "lowest_mixture_of_other_formulas": [{"formula": "TlNpF5", "space_group": "P2_1/c", "share_of_atoms": 0.636, "formation_energy_eV_per_atom": -3.457, "structure_is_by_analogy": true}, {"formula": "NpF3", "space_group": "P6_3cm", "share_of_atoms": 0.364, "formation_energy_eV_per_atom": -4.219, "structure_is_by_analogy": true}], "energy_above_that_mixture_meV_per_atom": 12}, "structure": {"cell": {"a": 7.187, "b": 11.025, "c": 4.461, "beta": 99.27}, "sites": [["Tl", "2a", 0, 0, 0], ["Np", "4h", 0, 0.3237, 0.5], ["F", "4g", 0, 0.2648, 0], ["F", "4i", 0.3998, 0, 0.235], ["F", "8j", 0.1911, 0.1467, 0.5724]], "relaxed_in": "r²SCAN", "before_relaxation": {"source": "a calculated one from the Alexandria database", "space_group": "C2/m", "cell": {"a": 7.233, "b": 11.2, "c": 4.513, "beta": 98.31}, "sites": [["Tl", "2a", 0, 0, 0], ["Np", "4h", 0, 0.3246, 0.5], ["F", "4g", 0, 0.2755, 0], ["F", "4i", 0.4005, 0, 0.243], ["F", "8j", 0.1891, 0.1489, 0.5671]]}}, "notes_on_the_results": {"notes": ["Through its 12 F, Tl shares faces with 2 Tl and 4 Np, edges with 4 Np, and corners with 4 Np. Through its 8 F, Np shares faces with 2 Tl, edges with 2 Tl and 3 Np, and corners with 2 Tl and 2 Np.", "The relaxed crystal is itself among the listed phases, one from Alexandria.", "The magnetic order is undecided, since the lowest states are too close to rank with confidence.", "A distortion to a lower symmetry strains the crystal by up to 0.9% and shifts atoms by up to 0.07 Å, which is averaged out in the structure that is given. Before that averaging, Np has 8 F at 2.30 to 2.39 Å.", "Its Fermi level lies about 0.1 eV above a gap of about 0.5 eV, with 1 electron between them for every 11 atoms, and about 0.1 eV below a gap of about 1.1 eV, with 1 hole between them for every 11 atoms. r²SCAN puts the filled 5f levels of neptunium too high and the empty ones too low, which can close a gap, and then makes its magnetic order unreliable. Such salts are usually insulators, so the real crystal may well have a gap."]}, "run_times": {"relaxation_and_ground_state": ["The learned potential PET-OMat, first guess at the structure, which DFT may not use (11 atoms): 9 s on 4 vCPUs (Intel Xeon).", "r²SCAN single point, 5 runs (11 atoms, spin-polarised): from 42 s (60 k-points) to 2.0 min (120 k-points, light settings) on 4 vCPUs (Intel Xeon), summing to 7.0 min.", "r²SCAN single point, 14 runs (spin-polarised): from 12 s (22 atoms, 4×4×4 k-mesh, light settings) to 12 min (11 atoms, 560 k-points) on 16 vCPUs, summing to 29 min.", "r²SCAN relaxation, 6 runs (spin-polarised): from 3.0 min (11 atoms, 540 k-points, 2 steps) to 23 min (22 atoms, 135 k-points, 16 steps) on 16 vCPUs, summing to 70 min.", "r²SCAN relaxation (22 atoms, 135 k-points, spin-polarised, 14 steps): 57 min on 32 vCPUs (Intel Xeon).", "r²SCAN relaxation, with its SCF unconverged (22 atoms, 135 k-points, spin-polarised): 5.9 min on 16 vCPUs (Intel Xeon).", "r²SCAN single point with band energies, 2 runs (11 atoms, 560 k-points, spin-polarised): 7.9 min (bands at 697 k-points) and 11 min (bands at 45 k-points) on 16 vCPUs.", "r²SCAN single point with density of states (11 atoms, 120 k-points, 960-point k-mesh for the density of states, spin-polarised): 93 s on 16 vCPUs (AMD EPYC).", "r²SCAN+SOC single point with density of states (11 atoms, 120 k-points, 960-point k-mesh for the density of states): 28 min on 16 vCPUs (Intel Xeon).", "Together these used 72 vCPU-hours."]}}